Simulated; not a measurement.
{"step": "Ti(C6H6)* → Ti* + C6H6*", "abbreviations": {"C6H6": "benzene, C6H6"}, "face": "Al₃Ti(110)", "about": "Part of a network of reactions for the thermal atomic layer deposition of Al3Ti on itself. The slab was cut from the crystal at rev-vdW-DF2's lattice (a = 3.833, c = 8.610 Å), and is 8.1 Å thick, with its lowest 57% of atoms held and Al outermost. In rev-vdW-DF2 it had the lowest surface energy of 23 endings of 9 low-index faces that aren't polar, each in its smallest cell, at chemical potentials midway between those of the film's equilibria with its two neighbouring solids. In rev-vdW-DF2's tests of this slab with Cl, CO and an adatom, a finer k-mesh than the energies' moved an energy of adsorption by up to 0.03 eV (1.9%), a wider cell (where the site was the same) by 0.007 eV (0.5%), and more held layers by 0.07 eV (4.5%), where the percentages are of those energies' mean size.", "method": "Plane-wave PAW DFT in our DFT code. rev-vdW-DF2 made the structures and vibrations, from starts that learned potentials proposed, and r²SCAN+rVV10, optB88-vdW and RPBE are single points on those structures. optB88-vdW is close kin to rev-vdW-DF2, so their agreement shows little, and RPBE has no dispersion, so it binds large fragments too weakly. A star marks what is adsorbed. Each fragment is alone in its cell on a clean face, where a film that grows is crowded and rough. Energies are electronic, with no zero-point energy unless they say so. The slab is Al66Ti18, with its lowest 48 atoms held, in a cell of 1.40 nm² by 25 Å, with a dipole correction. Its k-mesh is 2×2 shifted for structures and 3×3 shifted for energies, which are extrapolated from a Gaussian smearing of 0.2 eV. Each energy had a search for lower electronic states. rev-vdW-DF2's also tested for a magnet, and the other methods have spin only where it found one. Wavenumbers are with the slab held still, so by the reduced mass the stretch of a bond to one of its atoms is too low, by up to about half where that atom is much the lighter. Reactants and products are each at their lowest found, and apart, from runs that aren't among those timed here. Atoms count as bonded within 1.22 times the sum of their covalent radii plus 0.1 Å, and hollows of different stacking aren't told apart.", "search": "The learned potential PET-MAD began 64 scans, and refined the lowest, which it also tried at 24 other places. Another learned potential climbed from 32 copies of the lowest tops. DFT tried 3 of the lowest paths, and a lower one may exist. Moves between sites and conformers are taken to be faster than the step. One calculator jumped between all these structures, which is the likely cause of any warning on its trajectory's energy.", "known_errors": ["Against 15 barriers of small molecules on Ru, Rh, Ir and NiAl, derived from measurements (three are those of functionals that match molecular beams, one of them RPBE), the mean absolute error was 0.41 eV (46% of the mean size) in rev-vdW-DF2, 0.50 (55%) in r²SCAN+rVV10, 0.35 (39%) in optB88-vdW and 0.16 (18%) in RPBE. On average rev-vdW-DF2 put the 7 from the gas 0.56 eV (77%) too low, the 5 splittings on the surface 0.29 eV (31%) too low and the 3 recombinations 0.28 eV (22%) too high. In rev-vdW-DF2, 29 differences between them of over 0.2 eV (0.87 on average) were 58% off, and 86% had the right sign. So rev-vdW-DF2 missed our pass mark (0.2 eV and 25%, with differences under 50% off and 85% right in sign). RPBE met it. Trends between faces are barely tested. No measured case had a halogen, a precursor or a large ligand, or was on Mo or a silicide.", "In all 26 whole reactions that were checked against tabulated enthalpies (of metal halides, carbonyls and RuO₄), all four methods put the way from the gaseous precursor to the film too far uphill, by a mean 1.6 to 1.9 eV a molecule (47% to 57% of the mean size). Their spread doesn't show this error, and how it's shared among the steps is unknown.", "A random 162 steps were searched again on PET-MAD alone, about three times as hard and from another seed. In rev-vdW-DF2 its top was over 0.1 eV lower (about 14% of a typical barrier) in 24, and that much higher in 11. Only 10 of the lower ones were converged saddles that lead to the products, and those were at most 0.5 eV lower.", "As a test of the program alone, VASP made r²SCAN+rVV10 single points on the same structures for 1099 steps of smaller fragments without spin. Its barriers differed from our DFT code's by a mean 0.004 eV (0.6% of their mean size), and by at most 0.03."], "outcome": "The top is a saddle that was converged on DFT's forces, with a negative curvature along its mode. DFT relaxations from its two sides gave the structures before and after it. Those could stop at 0.05 eV/Å, so either may be a shelf and no true minimum.", "top_above_the_reactants_eV": {"r²SCAN+rVV10": 2.24, "optB88-vdW": 2.16, "RPBE": 2.02}, "reaction_energy_eV": {"rev-vdW-DF2": 1.86, "r²SCAN+rVV10": 1.87, "optB88-vdW": 1.73, "RPBE": 1.64, "range": "0.23 eV, 13% of their mean size (0.14 eV without RPBE)", "signs": "agree"}, "rates": {"about": "By transition-state theory, at kT/h over the highest in free energy of the top and the two sides, with no tunnelling, diffusion or count of equivalent paths. Where two fragments meet, a constant is per site, and is to be multiplied by both coverages. The adsorbate's atoms vibrate harmonically on a rigid slab, with imaginary modes and those under 50 cm⁻¹ raised to that, which understates the entropy of what is loosely bound.", "°C": [200, 300, 400], "forward": {"rev-vdW-DF2_zero_point_change_to_the_top_eV": 0.0, "rev-vdW-DF2_prefactor_over_the_top_at_300_°C_per_s": "4.8e+13", "log10_rate_constant_per_s": {"rev-vdW-DF2": [-10.9, -6.6, -3.5], "r²SCAN+rVV10": [-10.3, -6.0, -3.1], "optB88-vdW": [-9.4, -5.4, -2.5], "RPBE": [-7.9, -4.1, -1.4], "range": [3.0, 2.5, 2.1], "range_without_RPBE": [1.5, 1.2, 1.0]}}, "backward": {"rev-vdW-DF2_zero_point_change_to_the_top_eV": -0.01, "rev-vdW-DF2_prefactor_over_the_top_at_300_°C_per_s": "2.5e+12", "log10_rate_constant_per_s": {"rev-vdW-DF2": [7.8, 8.6, 9.2], "r²SCAN+rVV10": [8.5, 9.2, 9.7], "optB88-vdW": [7.8, 8.6, 9.2], "RPBE": [8.4, 9.1, 9.6], "range": [0.7, 0.6, 0.5], "range_without_RPBE": [0.7, 0.6, 0.5]}}}, "in_rev-vdW-DF2": {"apart": {"Ti(C6H6)*": "Ti to 5 Al", "Ti*": "Ti to 4 Al and 1 Ti", "C6H6*": "no bond to the slab"}, "along_the_path": {"before": {"eV_against_the_top_on_the_structures_mesh": -2.33, "parting_Ti1–C6_Å": 2.31, "bonded": "Ti to 5 Al"}, "top": {"eV_against_the_top_on_the_structures_mesh": 0.0, "parting_Ti1–C6_Å": 3.85, "bonded": "Ti to 3 Al and 1 Ti"}, "after": {"eV_against_the_top_on_the_structures_mesh": -0.44, "parting_Ti1–C6_Å": 4.96, "bonded": "Ti to 4 Al and 1 Ti"}}, "at_the_top": {"bonds_to_the_slab_Å": {"Ti1–Al(s)": [2.6, 2.6, 2.65], "Ti1–Ti(s)": [2.75]}, "own_bonds_Å": {"C2–C4": 1.4, "C4–C6": 1.4, "C6–C8": 1.4, "C8–C10": 1.4, "C2–C12": 1.4, "C10–C12": 1.4}, "bader_charge_e": 0.35, "bader_charges_e": {"Ti1": 0.41, "C2": -0.04, "C4": -0.01, "C6": -0.04, "C8": -0.04, "C10": -0.03, "C12": -0.06}, "work_function_eV": {"clean": 4.3, "with_it": 3.79}, "d_band_centre_of_the_bonded_atoms_when_clean_eV": 1.23, "moment_of_the_cell_μB": 1.4, "largest_move_of_a_slab_atom_Å": 0.2, "wavenumbers_cm-1": "8 32 38 40 67 86 97 202 210 384 388 598 600 671 691 831 837 943 950 976 986 997 1029 1035 1144 1159 1165 1337 1339 1463 1465 1575 1576 3042 3070 3076 3085 3091 3096", "structure_Å": "Ti1 0.00 0.00 1.08; C2 5.17 1.41 3.20; H3 6.18 1.01 3.14; C4 4.09 0.56 3.43; H5 4.26 -0.52 3.55; C6 2.80 1.08 3.50; H7 1.96 0.41 3.70; C8 2.58 2.45 3.33; H9 1.57 2.85 3.38; C10 3.66 3.30 3.10; H11 3.49 4.37 2.97; C12 4.96 2.79 3.04; H13 5.80 3.45 2.87; Ti(s) -1.51 0.00 -1.22; Al(s) 1.15 0.00 -1.30; Al(s) -0.19 2.35 0.00; Al(s) -0.19 -2.35 0.00"}}, "doubts": ["Some of these results are doubtful; see the notes after them."], "notes_on_the_results": {"doubts": ["On a rigid slab the saddle has no imaginary mode, so its lowest one is left out of the rates."]}, "run_times": ["a search for a fragment's poses with the learned potential PET-MAD (97 atoms): 774 s on 16 vCPUs (Intel Xeon).", "a search for a step's saddles with the learned potential PET-MAD (97 atoms): 2,804 s on 16 vCPUs (AMD EPYC).", "rev-vdW-DF2 search for a saddle and its ends in our DFT code, with the learned potential PET-MAD choosing the steps, 2 runs (97 atoms): 1,044 to 3,015 s each on 16 vCPUs (AMD EPYC, Intel Xeon).", "rev-vdW-DF2 relaxation of a slab in our DFT code (84 atoms): 22 s on 16 vCPUs (AMD EPYC).", "rev-vdW-DF2 single point on a slab in our DFT code, with a search for lower electronic states, 3 runs (84 to 97 atoms): 16 to 303 s each on 16 vCPUs (AMD EPYC).", "r²SCAN+rVV10 single point on a slab in our DFT code, with a search for lower electronic states, 2 runs (84 to 97 atoms): 87 to 995 s each on 16 vCPUs (AMD EPYC).", "optB88-vdW single point on a slab in our DFT code, with a search for lower electronic states, 2 runs (84 to 97 atoms): 23 to 278 s each on 16 vCPUs (AMD EPYC).", "RPBE single point on a slab in our DFT code, with a search for lower electronic states, 2 runs (84 to 97 atoms): 21 to 171 s each on 16 vCPUs (AMD EPYC).", "searches for saddles and their ends with a learned potential, and not DFT (97 atoms): 12 s on one shared H100.", "rev-vdW-DF2 force constants of an adsorbate by finite differences in our DFT code, 3 runs (97 atoms): 439 to 679 s each on 16 vCPUs (AMD EPYC)."]}